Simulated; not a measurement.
{"formula": "Rb2PbO3", "space_group": "Pnma", "property": "point defect", "of": {"defect": "O vacancy", "site": ["O", "8d", 0.0068, 0.1201, 0.7289]}, "method": {"name": "DD-RSH-CAM supercell at one k-point, with the atoms held where r²SCAN left them after a search in PBEsol, and corrected for its size", "program": "VASP 6.6.1, with our DFT code for the band gap and the permittivities, and pydefect 0.10.1 for the correction", "known_error": "Seven anion vacancies' levels were 0.2 eV from measured ones on average."}, "notes": ["VASP then ran DD-RSH-CAM on three of the defect's structures and on the perfect cell, with the atoms held. Those are the states that were stable in r²SCAN or might become so, and the hybrid hasn't tested any other charge. The valence-band top is the perfect cell's highest level, moved by r²SCAN's step from its k-point to the true top, and the gap of 4.3 eV is DD-RSH-CAM's by our DFT code. These values leave out spin–orbit coupling, which hardly changes the ground state's gap. DD-RSH-CAM's share of exact exchange falls from 100% at short range to 29% at long range, which is the inverse of the crystal's electronic permittivity, and is half way between at 0.4 Å.", "Only the nearest neighbours are listed, so longer bonds may be left out.", "The remaining notes are on the crystal's structure and ground state.", "The gap in r²SCAN is typically 20 to 30% too narrow, by our tests."], "caution": "Some of these results are doubtful; see the notes after them.", "structure": {"cell": {"a": 6.061, "b": 10.911, "c": 7.392}, "sites": [["Rb", "8d", 0.2346, 0.087, 0.1076], ["Pb", "4c", 0.2657, 0.25, 0.6571], ["O", "4c", 0.3376, 0.25, 0.3885], ["O", "8d", 0.0068, 0.1201, 0.7289]], "relaxed_in": "r²SCAN", "starting_structure": "a measured one from the Crystallography Open Database"}, "values": {"host_band_gap_eV": 4.25, "stable_charges": [2, 1, 0], "further_charges_may_be_stable": true, "transition_levels": [{"charges": "+2/+1", "above_valence_band_eV": 2.59, "below_conduction_band_eV": 1.66}, {"charges": "+1/0", "above_valence_band_eV": 2.75, "below_conduction_band_eV": 1.5}]}, "ground_state": {"method": "r²SCAN", "program": "our DFT code", "energy_above_hull_meV_per_atom": 0, "magnetic_order": "none"}, "notes_on_the_results": {"notes": ["Charges from +2 to 0 were calculated, in a supercell of 48 atoms whose images lie 9.6 Å apart. There, at one mean-value k-point, away from Γ, VASP relaxed eight defect structures with PBEsol, and then, with r²SCAN, the best at each charge that the defect held. A relaxation stops, often at its first step in the second functional, once it is predicted to gain under 4 meV more in the first or 8 meV in the second, and that gain is counted. One that runs out of steps may have up to 50 meV left. The size correction (after Kumagai and Oba) uses a static permittivity of 7.5 to 12.8 by axis. Of two sites it is on the one that is lowest at a charge of +2, by 0.44 eV in PBEsol. Its other charges were started only there, and on another site its levels may differ.", "As the Fermi level rises through the gap, the defect's charge goes from +2 to +1, then 0. (+2/+1) lies 2.59 eV above the valence-band top and 1.66 eV below the conduction-band bottom. (+1/0) lies 2.75 eV above the valence-band top and 1.50 eV below the conduction-band bottom. No negative state was found to be stable in the gap.", "Counting from the valence-band top, the study from r²SCAN's energies, in HSE06's gap of 2.7 eV, has (+2/+1) at 1.32 eV; (+1/0) at 1.59 eV. That puts (+2/+1) 1.41 eV and (+1/0) 1.14 eV below HSE06's conduction-band bottom.", "At a charge of +2, one O atom nearby moves 1.5 Å, to lie between two empty sites, and then has 2 Pb at 2.09 to 2.14 Å and 2 Rb at 2.91 to 2.94 Å. At a charge of +1, with one unpaired electron and 81% of the atoms' spin on three O, its 2 nearest Pb (at first 2.19 Å away) move by up to 0.3 Å outwards. At a charge of 0, its 2 nearest Pb (at first 2.19 Å away) move by up to 0.2 Å outwards and 0.2 Å inwards.", "At a charge of +2, DD-RSH-CAM leaves a force of 1.1 eV/Å, net of any in the perfect cell, on an atom, so that state might gain up to some tenths of an eV by relaxing.", "No run was made at a negative charge, since the search stops where PBEsol shows no level of the defect's own for more electrons, so such a state isn't ruled out.", "The charge +1 is stable by only 0.08 eV, which is within this method's error, so it may not be stable at all. In our tests on nine oxides of Zn, Cd or main-group metals, DD-RSH-CAM's gap was always wider than the measured one, by 0.7 eV on average. So this gap may be too wide, and levels may lie nearer one edge or both than is given."]}, "run_times": {"this_property": ["Our DFT code, r²SCAN DFPT permittivity and Born charges with their ground state (24 atoms, 36 k-points, further k-points of its own for the field's response): 4.3 min on 4 vCPUs (Intel Xeon Platinum 8259CL).", "Our DFT code, RPA@r²SCAN dielectric matrix at one q-point with its ground state (24 atoms, 2 k-points, 2,039 empty bands, 150 eV screening cutoff): 53 s on 16 vCPUs (AMD EPYC).", "Our DFT code, DD-RSH-CAM single point (24 atoms, 24 k-points): 90 s on 16 vCPUs (AMD EPYC).", "Our DFT code, DD-RSH-CAM's screened stand-in single point with band energies (24 atoms, 24 k-points, bands at 1 k-point): 3.5 min on 16 vCPUs (Intel Xeon).", "Our DFT code, r²SCAN single point (24 atoms, 24 k-points): 15 s on 4 vCPUs (Intel Xeon).", "Our DFT code, HSE06 single point with band energies (24 atoms, 24 k-points, bands at 1 k-point): 97 s on 16 vCPUs (AMD EPYC).", "Our DFT code, r²SCAN single point with band energies (24 atoms, 54 k-points, bands at 4 k-points): 31 s on 4 vCPUs (Intel Xeon).", "Our DFT code, r²SCAN DFPT Γ-point phonons, permittivity and Born charges with their ground state (24 atoms, 36 k-points, further k-points of its own for the field's response): 3.9 min on 16 vCPUs (Intel Xeon).", "pydefect, finite-size charge corrections, 9 runs: 3 to 4 s each on 4 vCPUs, summing to 29 s.", "Its runs, timed or not, include those on the perfect crystal, and the semilocal search for the defect's structures."]}}